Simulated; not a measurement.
{"formula": "SrAgScSe3", "space_group": "P2_1/m", "property": "refractive index and optical absorption", "method": {"name": "r²SCAN by independent particles, moved to HSE06's gap, without excitons, local fields, phonons or spin–orbit coupling", "program": "dft", "known_error": "In our tests on 54 crystals with direct gaps over 1.2 eV, it missed the refractive index measured below the gap by 3% on average, while Abbe numbers were about a quarter too high, and absorption near the edge was often only half the measured."}, "notes": ["The onsets share the error of HSE06's gap. In our tests on 80 compounds of Cu or Ag, HSE06 missed the measured gap by 0.35 eV on average, and was usually too narrow.", "Coordinates of k are in the reciprocal axes of the conventional cell.", "The remaining notes are on the crystal's structure and ground state.", "r²SCAN puts Cu's and Ag's filled d levels too high, so such a compound's gap is typically 0.6 to 1.1 eV too narrow, and can close."], "caution": "Some of these results are doubtful; see the notes after them.", "values": {"refractive_index_at_long_wavelengths": 2.66, "electronic_permittivity": 7.06, "refractive_index_at_589_nm": 2.97, "refractive_index_at_589_nm_by_polarisation": {"at 36° from c": 2.89, "along b": 2.97, "at 52° from a": 3.05}, "birefringence_at_long_wavelengths": 0.066, "birefringence_at_589_nm": 0.162, "abbe_number": null, "onset_of_direct_absorption_at_1_per_μm_eV": 2.13, "onset_above_band_gap_eV": 0.7, "onset_of_direct_absorption_at_10_per_μm_eV": 2.81, "direct_absorption_at_589_nm_per_μm": 0.93, "efficiency_of_an_ideal_solar_cell_0.5_μm_thick_by_direct_absorption_percent": 15.9}, "structure": {"cell": {"a": 8.125, "b": 4.069, "c": 9.232, "beta": 105.75}, "sites": [["Ag", "2e", 0.0919, 0.25, 0.089], ["Sr", "2e", 0.212, 0.25, 0.7521], ["Sc", "2e", 0.6774, 0.25, 0.6604], ["Se", "2e", 0.1021, 0.25, 0.3728], ["Se", "2e", 0.5551, 0.25, 0.3545], ["Se", "2e", 0.7231, 0.25, 0.9675]], "relaxed_in": "r²SCAN", "starting_structure": "a calculated one from the Alexandria database"}, "ground_state": {"method": "r²SCAN", "program": "dft", "energy_above_hull_meV_per_atom": 18, "magnetic_order": "none"}, "notes_on_the_results": {"notes": ["Every transition is moved up by 0.53 eV, which makes the least direct gap 1.55 eV, as in HSE06. The band gap in HSE06 is 1.43 eV, and without phonons nothing is absorbed between the two.", "The transition across r²SCAN's least direct gap, at a point near k = (0, 0, 0.25), is weak: its Kane energy 2|p|²/m is 0.02 eV, as a mean over polarisations. The first transition at that point whose mean Kane energy is 1 eV or more lies 1.07 eV higher.", "Direct absorption that is under 1 per μm, but can still matter in a thick piece, begins at the least direct gap of 1.55 eV.", "Some polarisation reaches 1 per μm at 1.81 eV, and at 2.38 eV all of them do, a spread of 0.57 eV. The first polarisation lies along b and the last at 22° from c, 90° apart. In between, the strongest absorption falls back to 1.9 per μm, at 2.22 eV.", "Up to 9 eV, the mean ε₂, smoothed, has peaks of 8.2 at 3.6 eV and 7.9 at 5.1 eV.", "Light of 589 nm lies above the direct gap, so the index there is the real part of a complex one, which we haven't tested and which can change fast with the wavelength. The mean index rises by 0.3030 from 656 to 486 nm, for an Abbe number of 6.5, which doesn't count, since the crystal absorbs at or near those wavelengths.", "Sunlight (AM1.5G) offers 31.6 mA/cm² above the band gap of 1.43 eV, of which a film 500 nm thick on a mirror, with no reflection at its front, absorbs 15.5 by direct transitions. With only the radiative loss of a perfect absorber with that gap, a film's efficiency would be 15.9%."]}, "run_times": {"this_property": ["HSE06 single point with band energies (12 atoms, 48 k-points, bands at 3 k-points): 44 s on 16 vCPUs (AMD EPYC).", "r²SCAN single point with independent-particle optics, 2 runs (12 atoms, 120 k-points): 45 s (1 k-point for the optics, 39 empty bands) and 13 min (75 empty bands) on 4 vCPUs (AMD EPYC).", "Together these used 66 vCPU-minutes."]}}